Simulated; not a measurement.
{"formula": "SrCaSe2", "space_group": "P4/nmm", "property": "doping limits", "method": {"name": "r²SCAN+rVV10 supercells of the charged native defects, at one k-point, corrected for their size, and set against HSE06's band edges", "program": "VASP 6.6.1, with our DFT code for the band edges and the permittivity, and pydefect 0.10.1 for the correction", "known_error": "Where two crystals' limits differed by 0.75 eV or more, the one with the lower value had reached the higher measured carrier density in 26 of 26 p-type pairs, mostly against three oxides, and 36 of 47 n-type ones, and in wide gaps the limits can be too hopeful by 0.7 eV or more."}, "notes": ["The limits are from vacancies of Sr, Ca and Se; interstitial Sr, Ca and Se; the antisites Se on Sr, Se on Ca, Sr on Se and Ca on Se. Net charges are in brackets, with any spin. With its electrons paired, each is taken at its usual charges, or, if it has none, at growing charges of both signs, up to one that is too great for it, and beyond 4 only as far as its ions' full charges lead. Unpaired electrons are tried where one of those states has a level for them. A listed state needn't be the defect's stable one anywhere in the gap, and at a high charge may include carriers that the host traps beside it. The supercell has 48 atoms, and its images lie 9.6 Å apart. There, at one mean-value k-point, away from Γ, VASP relaxed 85 defect structures with PBEsol, and then, with r²SCAN+rVV10, each defect's best at each charge that it held. A relaxation stops, often at its first step in the second functional, once it is predicted to gain under 4 meV more in the first or 8 meV in the second, and that gain is counted. One that runs out of steps may have up to 50 meV left. The size correction (after Kumagai and Oba) uses a static permittivity of 10.7 to 11.3 by axis.", "A limit is the Fermi level at which the first of these native defects costs nothing, and says nothing of whether a dopant dissolves or is shallow.", "The remaining notes are on the crystal's structure and ground state.", "The gap in r²SCAN+rVV10 is typically 20 to 30% too narrow, by our tests."], "caution": "The crystal's structure or ground state is in some doubt; see the notes after the results.", "values": {"host_band_gap_eV": 2.99, "p_type_limit_above_valence_band_eV": -0.52, "n_type_limit_below_conduction_band_eV": -1.32, "growth_for_these_limits": "the best for each doping"}, "structure": {"origin_choice": 2, "cell": {"a": 4.31, "c": 12.135}, "sites": [["Sr", "2c", 0.25, 0.25, 0.1284], ["Ca", "2c", 0.25, 0.25, 0.6216], ["Se", "2c", 0.25, 0.25, 0.3809], ["Se", "2c", 0.25, 0.25, 0.8688]], "relaxed_in": "r²SCAN+rVV10", "starting_structure": "a calculated one from the Open Quantum Materials Database"}, "ground_state": {"method": "r²SCAN+rVV10", "program": "our DFT code", "energy_above_hull_meV_per_atom": 20, "magnetic_order": "none"}, "notes_on_the_results": {"notes": ["Aligned by the mean electrostatic potential, HSE06's valence-band top lies 0.30 eV below r²SCAN+rVV10's, and its conduction-band bottom 0.19 eV above r²SCAN+rVV10's, whose gap is 2.50 eV with the supercell's settings. The chemical potentials are bounded by the crystal's competing phases, calculated in our DFT code with r²SCAN+rVV10 at 0 K. Any lower form of its own formula is ignored. These energies put the crystal 20 meV per atom above its competing phases of other formulas, which is within the functional's error, so it is taken as level with them, which narrows the chemical potentials' range or fixes them.", "p-type limit: −0.52 eV, counted from the valence-band top into the gap, and so inside the band. Only with the Fermi level there would the Se vacancy (2+) and Se on Ca (2+) cost nothing. In a gap this wide, the error in that edge leaves it open whether p-type doping is hindered. This is with chemical potentials, counted from the elements at 0 K, of −4.52 eV for Sr, −4.42 eV for Ca and −0.25 eV for Se, in equilibrium with solid CaSe from the Materials Project and solid SrSe from the Materials Project.", "In that growth, with the Fermi level at the valence-band top, the formation energies, in the order in which the donors would pin it, are 1.04 eV for the Se vacancy (2+), 1.04 eV for Se on Ca (2+), 1.08 eV for Se on Sr (2+), 2.52 eV for interstitial Ca (2+), 5.05 eV for Sr on Se (4+), 5.07 eV for Ca on Se (4+), 1.61 eV for Se on Ca (+, spin 1/2), 5.33 eV for Ca on Se (3+, spin 1/2), 1.78 eV for Se on Sr (+, spin 1/2), 3.61 eV for interstitial Sr (2+), 5.58 eV for Sr on Se (3+, spin 1/2), 2.48 eV for the Se vacancy (+, spin 1/2), 6.77 eV for Ca on Se (2+), 7.27 eV for Sr on Se (2+), 5.45 eV for interstitial Ca (+, spin 1/2), 6.47 eV for interstitial Sr (+, spin 1/2), 9.35 eV for Ca on Se (+, spin 1/2) and 9.88 eV for Sr on Se (+, spin 1/2). Around the Se vacancy (2+), its 5 nearest Ca (at first 2.92 to 3.05 Å away) move about 0.25 Å outwards, and its nearest Sr (at first 3.06 Å away) moves about 0.2 Å outwards.", "n-type limit: −1.32 eV, counted from the conduction-band bottom into the gap, and so inside the band. Only with the Fermi level there would the Ca vacancy (2−) cost nothing. This is with chemical potentials, counted from the elements at 0 K, of −0.10 eV for Sr, 0.00 eV for Ca and −4.67 eV for Se, in equilibrium with elemental Ca, solid CaSe from the Materials Project and solid SrSe from the Materials Project.", "In that growth, with the Fermi level at the conduction-band bottom, the formation energies, in the order in which the acceptors would pin it, are 2.64 eV for the Ca vacancy (2−), 2.68 eV for the Sr vacancy (2−), 9.40 eV for Se on Ca (4−), 9.61 eV for Se on Sr (4−), 5.48 eV for Ca on Se (2−), 8.58 eV for Se on Ca (3−, spin 1/2), 8.82 eV for Se on Sr (3−, spin 1/2), 6.01 eV for Sr on Se (2−), 6.13 eV for interstitial Se (2−), 8.19 eV for Se on Sr (2−), 8.27 eV for Se on Ca (2−), 4.26 eV for Ca on Se (−, spin 1/2), 4.80 eV for Sr on Se (−, spin 1/2), 4.89 eV for the Sr vacancy (−, spin 1/2), 5.20 eV for the Ca vacancy (−, spin 1/2), 6.27 eV for interstitial Se (−, spin 1/2), 9.42 eV for Se on Ca (−, spin 1/2) and 9.68 eV for Se on Sr (−, spin 1/2). Where a defect costs more at a greater charge, by these energies it never takes that charge with the Fermi level in the gap. Around the Ca vacancy (2−), its 6 nearest Se (at first 2.92 to 3.05 Å away) move about 0.15 Å outwards.", "HSE06 often falls short in a gap this wide. DD-RSH-CAM, a hybrid whose exact exchange follows the crystal's screening in r²SCAN, puts the band edges 3.6 eV apart, by our DFT code and without spin–orbit coupling. With its edges in place of HSE06's, the same defects would give a p-type limit of −0.19 eV and an n-type limit of −1.02 eV. In our tests on four oxides and nitrides, published n-type limits lay within about 0.2 eV of DD-RSH-CAM's, and three p-type ones between the two hybrids'.", "Se on Sr (4+), Se on Sr (3+), Se on Ca (4+) and Se on Ca (3+) are left out, since each doesn't hold that charge here, and takes electrons from the valence band or from distant atoms. The Se vacancy (2−), the Se vacancy (−), Sr on Se (4−), Sr on Se (3−), Ca on Se (4−) and Ca on Se (3−) are left out, since each doesn't hold that charge here, and gives electrons to the conduction band or to distant atoms. Whether a defect holds a charge was tested only in PBEsol or r²SCAN, so a state that is left out might be held with the Fermi level between r²SCAN's band edge and HSE06's. Both limits lie beyond r²SCAN's own band edges, so such a state could pin the Fermi level sooner. A hole or an electron in a wide orbital that is made of a band's own states is taken to move with that band's edge from r²SCAN to HSE06. The formation energies above include that change, which is 0.19 eV for interstitial Sr (+, spin 1/2), 0.19 eV for interstitial Ca (+, spin 1/2), 0.30 eV for the Ca vacancy (−, spin 1/2), 0.77 eV for Sr on Se (2−), 0.19 eV for Sr on Se (−, spin 1/2), 0.77 eV for Ca on Se (2−) and 0.19 eV for Ca on Se (−, spin 1/2). Far inside a band, a charge state that wasn't calculated can form first. So may one that the defect doesn't hold at the band's edge. Such a limit can therefore be too hopeful, by up to about 1 eV.", "The remaining notes are on the crystal's structure and ground state.", "Another structure of this formula, one from Alexandria in space group R-3m, lies 10 meV per atom below the crystal."]}, "run_times": {"this_property": ["Our DFT code, r²SCAN single point, 2 runs (8 atoms): 6 s (50 k-points) and 8 s (243 k-points) on 4 vCPUs (AMD EPYC).", "Our DFT code, r²SCAN single point with band energies, 4 runs (8 atoms): from 6 s (50 k-points, bands at 5 k-points) to 13 s (50 k-points, bands at 40 k-points) on 4 vCPUs (AMD EPYC), summing to 35 s.", "Our DFT code, HSE06 single point with band energies (8 atoms, 50 k-points, bands at 2 k-points): 43 s on 16 vCPUs (AMD EPYC).", "Our DFT code, r²SCAN DFPT Γ-point phonons, permittivity and Born charges with their ground state (8 atoms, 100 k-points, further k-points of its own for the field's response): 31 s on 16 vCPUs (AMD EPYC).", "pydefect, finite-size charge corrections, 121 runs: 2 to 3 s each on 4 vCPUs, summing to 4.5 min.", "Our DFT code, r²SCAN DFPT permittivity and Born charges with their ground state (8 atoms, 100 k-points, further k-points of its own for the field's response): 14 s on 16 vCPUs (AMD EPYC).", "Our DFT code, RPA@r²SCAN dielectric matrix at one q-point with its ground state (8 atoms, 4 k-points, 941 empty bands, 150 eV screening cutoff): 25 s on 16 vCPUs (Intel Xeon).", "Our DFT code, DD-RSH-CAM single point (8 atoms, 50 k-points): 23 s on 16 vCPUs (AMD EPYC).", "Our DFT code, DD-RSH-CAM's screened stand-in single point with band energies (8 atoms, 50 k-points, bands at 2 k-points): 75 s on 16 vCPUs (Intel Xeon).", "Its runs, timed or not, include those on the perfect crystal, and any on an element, but not those behind its hull of competing phases."]}}